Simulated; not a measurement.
{"formula": "MgIn2S4", "space_group": "Imma", "property": "the elastic constants, and the bulk, shear and Young's moduli", "method": {"name": "small strains, starting from the crystal as relaxed in SCAN", "program": "VASP 6.6.1", "run_in": "SCAN", "as_run": ["VASP strained the relaxed crystal, in SCAN."], "by_quantity": ["elastic constant C₁₁, elastic constant C₁₂, elastic constant C₁₃, elastic constant C₃₃, elastic constant C₄₄, elastic constant C₆₆: SCAN; in the model cell's axes, which needn't be the real crystal's"], "in_general": "The cell is strained slightly along each independent direction, its atoms are relaxed, and the elastic constants are read from the stresses, in the ground state's own method and magnetic order. The moduli are Hill's means for a dense polycrystal at 0 K. They say how a perfect crystal gives at first, and nothing of when it yields or breaks. Our DFT code, VASP or ABINIT gives the forces and stresses, and our own scripts fit the constants to them. Outside our DFT code they also relax the atoms, and they correct VASP's stress for its cutoff.", "caveats": ["The real crystal is a cubic spinel that is mostly inverse, with Mg and In mixed on the octahedral sites. This is an ordered model of the wholly inverse one, in Imma, whose a and b axes lie at 45° to the cube's."]}, "notes": ["VASP strained the relaxed crystal, in SCAN."], "structure": {"cell": {"a": 7.641, "b": 7.564, "c": 10.698}, "sites": [["Mg", "4a", 0, 0, 0], ["In", "4c", 0.25, 0.25, 0.25], ["In", "4e", 0, 0.25, 0.6155], ["S", "8h", 0, 0.012, 0.2414], ["S", "8i", 0.2278, 0.25, 0.008]], "relaxed_in": "SCAN", "starting_structure": "a guess, made by putting its elements into the structure of NiFe2O4 from the Materials Project"}, "values": {"bulk_modulus_in_GPa": 77, "shear_modulus_in_GPa": 31, "Young's_modulus_in_GPa": 81}, "notes_on_the_results": {"notes": ["Elastic constants in GPa (atoms relaxed under strains of about 1%, x along a and y in the plane of a and b): C₁₁ = 133, C₁₂ = 38.9, C₁₃ = 66.1, C₂₂ = 121, C₂₃ = 64.4, C₃₃ = 101, C₄₄ = 43.3, C₅₅ = 45.3, C₆₆ = 17.8.", "A polycrystal, by Hill's mean: bulk modulus 76.9 GPa, shear modulus 30.6 GPa, Young's modulus 81.1 GPa, Poisson's ratio 0.32."]}, "run_times": {"this_calculation": ["The learned potential PET-OMat, finite-difference Hessian to precondition DFT's relaxation, 7 runs (14 atoms): 12 to 13 s each on 4 vCPUs (AMD EPYC), summing to 89 s.", "VASP, SCAN relaxation in a fixed cell for the elastic constants, 7 runs (14 atoms, 72 k-points): from 6.2 min (2 steps) to 17 min (5 steps) on 16 vCPUs (AMD EPYC), summing to 81 min.", "Together these used 22 vCPU-hours."]}}